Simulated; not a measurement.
{"formula": "BiCdO2Br", "space_group": "P2_1/m", "property": "band gap", "method": {"name": "HSE06, without phonons or spin–orbit coupling, but for the values that name the coupling", "program": "dft", "known_error": "In our tests on 150 semiconductors to which it gave 1 to 4 eV, HSE06 missed the measured gap by 0.3 eV on average, and was up to about 1 eV too narrow in ionic ones."}, "notes": ["The change that spin–orbit coupling makes to the gap is from HSE06 made self-consistent with it.", "In our tests on 16 gaps under 4 eV, HSE06 with the coupling was 0.2 eV narrower than measured on average, and it can be 1 eV narrower in an ionic crystal.", "Coordinates of k are in the reciprocal axes of the conventional cell."], "structure": {"cell": {"a": 6.345, "b": 4.146, "c": 7.653, "beta": 101.57}, "sites": [["Bi", "2e", 0.1817, 0.25, 0.4047], ["Cd", "2e", 0.153, 0.25, 0.9067], ["O", "2e", 0.9609, 0.25, 0.5948], ["O", "2e", 0.9876, 0.25, 0.1448], ["Br", "2e", 0.5383, 0.25, 0.8089]], "relaxed_in": "r²SCAN+rVV10", "starting_structure": "a calculated one from the Open Quantum Materials Database"}, "values": {"band_gap_eV": 3.66, "gap_type": "indirect", "valence_top_at": "zone-boundary point k = (0.5, 0, −0.5)", "conduction_bottom_at": "zone-boundary point k = (0, 0, 0.5)", "least_direct_gap_eV": 3.9, "least_direct_gap_at": "zone-boundary point k = (0, 0, 0.5)", "band_gap_with_spin_orbit_eV": 3.52, "least_direct_gap_with_spin_orbit_eV": 3.74}, "measured": ["Measured on CdBiBrO2 (alloy, I4/mmm): band gap 2.76 eV (nanostructure, diffuse reflectance)."], "ground_state": {"method": "r²SCAN+rVV10", "program": "dft", "energy_above_hull_meV_per_atom": 0, "band_gap_eV": 3.05, "band_gap_with_spin_orbit_eV": 2.91, "magnetic_order": "none"}, "notes_on_the_results": {"notes": ["The remaining notes are on the crystal's structure and ground state.", "An estimate puts this formula's other structure higher. It rests on a stored DFT result in the DFT code's r²SCAN, shifted by a fit to the scale of the DFT code's r²SCAN+rVV10. Only the shift depends on a structure that a learned potential relaxed."]}, "run_times": {"this_property": ["HSE06 single point with band energies, 2 runs (10 atoms): 11 s (45 k-points, bands at 7 k-points) and 11 s (24 k-points, bands at 2 k-points) on 16 vCPUs (AMD EPYC).", "HSE06+SOC single point with band energies (10 atoms, 24 k-points, bands at 2 k-points): 57 s on 16 vCPUs (AMD EPYC).", "Together these used 21 vCPU-minutes."]}}